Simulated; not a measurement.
{"formula": "Ir4SiP", "space_group": "P4/mmm", "property": "phonon-limited electrical resistivity", "method": {"name": "Harmonic phonons and their coupling to the electrons by linear response in PBEsol, with spin–orbit coupling, and then the Boltzmann equation, whose result our own script scales to the converged plasma energy", "program": "dft", "known_error": "In our tests on 16 heavy metals it gave 0.6 to 1.3 times the measured resistivities, and typically 0.85 times."}, "notes": ["The mesh of phonons stands for a supercell 11 Å wide. The electrons' smearing of 0.4 eV, with which the phonons were calculated, can hide a weak charge-density wave. For the sums over the Fermi surface, the phonons and their coupling were interpolated onto a much denser mesh.", "The resistivity that is given without an axis is the inverse of the conductivity's mean over directions, the mean free path is a mean too, and the plasma energy a root mean square.", "In our tests on 19 superconductors, which were without spin–orbit coupling, λ in PBEsol missed the value inferred from experiment by a factor of 1.4 on average.", "It's in PBEsol since we don't run r²SCAN's linear response with spin–orbit coupling."], "caution": "Some of these results are doubtful; see the notes after them.", "values": {"resistivity_300K_microohm_cm": 8.5, "resistivity_by_axis_300K_microohm_cm": {"a": 8.3, "c": 8.9}, "resistivity_rise_300K_percent_per_K": 0.37, "resistivity_77K_microohm_cm": 1.3, "resistivity_of_8nm_wire_along_best_of_three_axes_300K_microohm_cm": 17, "current_weighted_mean_free_path_300K_nm": 8.9, "drude_lifetime_300K_fs": 10, "electronic_thermal_conductivity_by_wiedemann_franz_300K_W_per_m_K": 86, "plasma_energy_eV": 7.5, "plasma_energy_by_axis_eV": {"a": 7.6, "c": 7.3}, "root_mean_square_fermi_speed_1e6_m_per_s": 0.68, "states_of_both_spins_at_fermi_level_per_eV_per_atom": 0.68, "electron_phonon_coupling_lambda": 0.4, "transport_electron_phonon_coupling": 0.44, "phonon_energy_below_which_half_of_the_transport_coupling_lies_meV": 16, "phonon_energy_below_which_half_of_the_resistivity_at_77K_lies_meV": 14}, "structure": {"cell": {"a": 3.942, "c": 5.582}, "sites": [["Ir", "4i", 0, 0.5, 0.2533], ["Si", "1a", 0, 0, 0], ["P", "1d", 0.5, 0.5, 0.5]], "relaxed_in": "r²SCAN", "starting_structure": "a calculated one from the Open Quantum Materials Database"}, "ground_state": {"method": "r²SCAN", "program": "dft", "energy_above_hull_meV_per_atom": 0, "magnetic_order": "none"}, "notes_on_the_results": {"notes": ["The values aren't for the structure given, but for the one to which it relaxes again in PBEsol without spin–orbit coupling, where its volume is 0.8% smaller.", "The density of states is averaged over much less than 0.1 eV, and a mean over that range differs from it.", "In μΩ cm, the resistivity is 1207 times the transport coupling, λ_tr, over the square of the plasma energy in eV, times 0.95 for how fully 300 K excites the phonons, and times 0.96 for the rest: the current favours the states that scatter least, and the bands change within kT of the Fermi level. The rise with temperature and the value at 77 K are by Ziman's formula, which at 77 K lay 10 to 80% above the full Boltzmann equation in our tests.", "The wire is a square one along c, the best of three directions at right angles, whose walls scatter every electron diffusely. Wires in other directions may differ: in our two tests on cubic metals, they gave up to 7% more in NiAl, and about twice as much in ReO₃.", "The mean free path isn't scaled to the converged plasma energy, and its convergence with the mesh for the Fermi surface wasn't checked. With an eighth of the points on the mesh for the Fermi surface, the resistivity comes out within 1%, and the wire's differs by 1%. The full mesh's density of states is within 3% of the converged one. The phonons' own mesh wasn't refined. At q = (0.5, 0, 0), q = (0.5, 0, 0.5), q = (0.5, 0.5, 0) and q = (0.5, 0.5, 0.5) in the reciprocal axes of the cell that is given, where a distortion would double the primitive cell, the phonons are merely interpolated, so an instability there could be missed."]}, "run_times": {"this_property": ["PBEsol single point, 2 runs (6 atoms): 4 s (96 k-points) and 8 s (972 k-points) on 4 vCPUs (Intel Xeon).", "PBEsol relaxation, 2 runs (6 atoms): 9 s (490 k-points, 5 steps) and 10 s (972 k-points, 3 steps) on 4 vCPUs (Intel Xeon).", "PBEsol+SOC DFPT electron–phonon coupling with its ground state, Boltzmann resistivity and Eliashberg equations (6 atoms, 486 k-points, 18-point q-mesh, 9,216-point fine k- and q-mesh): 18 min on 60 vCPUs (Intel Xeon).", "Together these used 18 vCPU-hours."]}}